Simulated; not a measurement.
{"material": "amorphous Hf₅₆Si₂₆La₁₈ oxide", "nominal_atomic_percent": {"Hf": 19.24, "La": 6.19, "O": 65.64, "Si": 8.93}, "how_its_cells_were_made": "The learned potential PET-MAD-S 1.6 cooled 6 melts of about 98 atoms (starting temperature 4200 to 4500 K) at 93 to 99 K/ps, with its pressure corrected to DFT's, to 45% of their starting temperature, and then to 300 K in a few ps. VASP, in r²SCAN+rVV10 without spin, then relaxed each glass's atoms and volume at 0 K. Springs kept the hot anions from pairing. So fast a quench leaves more disorder than a real glass has, and the composition may really crystallise or unmix.", "cell": "Number 6 of 6. One cell's values scatter about the glass's.", "atoms_in_the_cell": {"Hf": 19, "La": 6, "O": 63, "Si": 8}, "structure": {"method": "A learned potential's quench, last relaxed in r²SCAN+rVV10 by our DFT code.", "cubic_cell_side_angstrom": 10.868, "positions_angstrom": {"Hf": [[6.1, 7.53, 1.61], [4.12, 9.84, 10.86], [10.27, 2.69, 2.02], [10.39, 8.4, 3.97], [0.84, 10.3, 0.54], [8.1, 7.09, 10.17], [6.57, 1.95, 8.09], [1.69, 10.71, 4.74], [3.12, 8.06, 2.65], [0.26, 5.72, 1.44], [9.02, 0.12, 6.16], [0.28, 6.35, 9.09], [8.3, 7.72, 6.87], [5.95, 5.4, 7.44], [7.63, 3.9, 0.59], [4.93, 2.26, 10.75], [2.97, 4.35, 9.21], [2.76, 8.17, 7.37], [0.56, 2.67, 5.22]], "La": [[4.33, 2.91, 5.49], [8.72, 5.33, 4.08], [3.42, 4.53, 2.12], [10.43, 2.09, 9.09], [5.38, 9.85, 5.54], [2.98, 0.92, 8.13]], "O": [[2.37, 10.8, 10.16], [1.57, 8.86, 3.79], [8.03, 0.07, 1.92], [3.58, 10.7, 3.74], [6.78, 7.24, 8.43], [4.92, 9.17, 1.8], [2.56, 6.97, 5.76], [0.92, 8.27, 8.33], [3.3, 3.46, 0.08], [4.4, 6.62, 1.67], [0.96, 3.9, 1.87], [6.83, 2.47, 10.07], [4.99, 0.41, 9.65], [4.63, 5.07, 4.24], [10.2, 1.78, 6.44], [8.45, 8.8, 3.4], [4.7, 6.01, 9.03], [7.99, 2.55, 2.45], [6.23, 3.55, 6.81], [2.27, 1.56, 5.82], [0.71, 1.34, 3.71], [3.95, 4.89, 6.85], [8.15, 0.85, 4.51], [1.52, 5.49, 10.43], [10.67, 10.05, 5.21], [7.11, 6.0, 0.66], [3.77, 2.41, 3.28], [9.58, 7.24, 5.45], [5.15, 1.01, 6.73], [2.43, 9.18, 1.16], [4.8, 8.2, 7.38], [8.14, 5.43, 6.92], [9.34, 7.15, 8.54], [4.61, 7.84, 4.18], [1.76, 2.97, 8.54], [1.93, 5.84, 7.87], [5.91, 0.91, 3.37], [9.51, 9.35, 7.48], [10.04, 6.64, 10.82], [5.77, 8.25, 10.39], [10.39, 9.71, 10.03], [7.51, 9.32, 5.98], [1.95, 6.48, 2.29], [1.8, 4.33, 5.5], [7.87, 5.02, 9.47], [9.38, 2.88, 0.12], [5.73, 3.54, 1.24], [10.1, 3.53, 4.05], [0.31, 1.24, 0.89], [2.78, 9.84, 6.38], [10.35, 6.63, 3.06], [10.35, 9.46, 1.95], [3.56, 8.39, 9.37], [0.62, 0.09, 8.04], [6.68, 6.51, 3.3], [8.01, 8.54, 0.82], [6.23, 6.54, 5.81], [8.44, 2.99, 8.03], [4.51, 2.95, 8.79], [9.26, 4.67, 1.79], [10.33, 4.65, 8.37], [4.25, 0.8, 1.25], [7.88, 0.57, 7.71]], "Si": [[7.52, 1.13, 3.06], [2.5, 5.48, 6.35], [5.1, 7.65, 8.99], [4.33, 0.97, 2.85], [5.45, 6.46, 4.38], [8.7, 9.46, 1.96], [10.78, 9.59, 8.46], [8.73, 4.55, 8.15]]}}, "density": {"method": "The volume that VASP's r²SCAN+rVV10 gave after the learned potential's quench.", "known_error": "It was 4% from the measured density (root mean square) in 45 oxide glasses and dense films.", "g_per_cm3": 7.06}, "thermal_conductivity": {"method": "Calculated by the harmonic theory of Allen and Feldman, in r²SCAN+rVV10 without spin, by our plane-wave PAW DFT code. That relaxed the cell's atoms again at its volume, to 0.003 eV/Å, and found its force constants by perturbation theory, at 500 eV and Γ. They were interpolated to 4×4×4 wavevectors, with the long-ranged forces of the Born charges. A mode's diffusivity sums its couplings to the others by the heat flux, and we gave that sum's delta function a Gaussian's standard deviation of 1.2 meV, which is four spacings of the lower half of the modes. The modes have Bose–Einstein statistics, and the structure is frozen at every temperature. Anharmonicity, the long free paths of sound waves, any electrons' heat and a film's interfaces are left out.", "known_error": "It usually reads low, and it failed its check on films. For about 55 bulk oxide glasses at room temperature, it gave a median 0.8 of the measured value, and 0.65 to 1.1 for eight in ten. About a quarter of those were measured as diffusivities, which we multiplied by our own heat capacities. For 19 oxide and nitride films the median was 0.8 too, but that range was 0.5 to 1.6, and it predicted the changes between one laboratory's films no better than assuming none. In–Zn and In–Ga–Zn oxides read 0.45 to 0.75, and no oxide of Hf or Zr could be checked. Other temperatures are nearly unchecked, and the cold values can be much lower still, as Si₃N₄'s was at 100 K.", "at_300_k_w_per_m_k": 0.711, "along_x_y_and_z_at_300_k_w_per_m_k": [0.75, 0.732, 0.65], "by_temperature_w_per_m_k": {"100 K": 0.373, "150 K": 0.5, "200 K": 0.593, "250 K": 0.661, "300 K": 0.711, "400 K": 0.774, "500 K": 0.811, "600 K": 0.834}}, "dielectric_response": {"method": "Perturbation theory in r²SCAN+rVV10 by our DFT code, on a shifted 2×2×2 mesh, with the ions' part from the harmonic modes at Γ. One soft mode can dominate that part in a cell.", "known_error": "These weren't themselves checked against measurements. In 356 oxide cells both constants were a median 2% above those of a method in VASP, whose static constant erred by about 25% against measured oxides. That one was 1.6 to 1.8 times too high for five of nine films with much La or Zr, and only 0.4 to 0.6 of the four highest measured constants, those of Nb₂O₅, SrTa₂O₆, LaLuO₃ and a bismuth borate.", "electronic_dielectric_constant": 3.74, "static_dielectric_constant": 15.9, "mean_born_charges_e": {"Hf": 4.8, "La": 4.19, "O": -2.28, "Si": 3.43}}, "run_times": ["r²SCAN+rVV10 relaxation, perturbation theory with a field and Allen–Feldman sums in our DFT code (96 atoms): 820 s on 16 vCPUs (AMD EPYC)."]}